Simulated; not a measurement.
{"formula": "MnPd5In2", "space_group": "Fmmm", "property": "plasma frequency and Fermi velocity", "method": {"name": "r²SCAN", "program": "The DFT code and BoltzTraP2 26.3.1", "known_error": "In our tests on 28 metals, its plasma frequencies missed the measured ones by 13% in the median and were mostly too high, most of all in the magnets Fe and FeSn, at 1.7 and 2.6 times the measured."}, "notes": ["BoltzTraP2 interpolated the bands from 2529 irreducible k-points. The sums over the Fermi surface are at 300 K, without spin–orbit coupling. The plasma frequency is Drude's, unscreened. All electrons are taken to have one mean free path λ, which isn't calculated. Correlations that make electrons heavier are left out.", "These are the figures of the magnetic order that is given, and can change much with that order.", "The remaining notes are on the crystal's structure and ground state.", "r²SCAN can give a metal moments that are too large, or that the real one lacks, and can choose the wrong order."], "values": {"plasma_frequency_eV": 4.15, "rms_fermi_velocity_1e5_m_per_s": 5.78, "resistivity_times_mean_free_path_1e-16_ohm_m2": 17.9, "lowest_plasma_frequency_eV": 3.77, "highest_plasma_frequency_eV": 4.68, "resistivity_times_mean_free_path_along_best_axis_1e-16_ohm_m2": 15.0, "resistivity_times_mean_free_path_along_worst_axis_1e-16_ohm_m2": 21.9}, "structure": {"cell": {"a": 5.99, "b": 7.365, "c": 11.712}, "sites": [["Mn", "4a", 0, 0, 0], ["Pd", "4b", 0, 0, 0.5], ["Pd", "16j", 0.25, 0.25, 0.1228], ["In", "8i", 0, 0, 0.2567]], "relaxed_in": "r²SCAN", "starting_structure": "a calculated one from the Alexandria database"}, "ground_state": {"method": "r²SCAN", "program": "dft", "energy_above_hull_meV_per_atom": 74, "magnetic_order": "antiferromagnetic"}, "notes_on_the_results": {"notes": ["The plasma frequency is 4.68 eV along b, 3.96 along a and 3.77 along c, with a root mean square of 4.15. On their own k-mesh, these sums have 0.32 states per eV and atom at the Fermi level.", "The resistivity times λ is 15.0 × 10⁻¹⁶ Ω m² along b, 18.1 along a and 21.9 along c, with a harmonic mean of 17.9.", "The remaining notes are on the crystal's structure and ground state.", "The crystal's relaxation began in space group I4/mmm with 8 atoms in the primitive cell, and didn't keep that symmetry."]}, "run_times": {"this_property": ["r²SCAN single point with band energies, 19 runs (16 atoms, 360 k-points, spin-polarised): from 35 s (bands at 180 k-points) to 3.7 min (bands at 320 k-points) on 16 vCPUs, summing to 28 min.", "BoltzTraP2, band interpolation and Boltzmann transport, 5 runs (16 atoms, 18 bands): from 9 s (360 irreducible k-points) to 76 s (2,529 irreducible k-points) on 4 vCPUs (AMD EPYC), summing to 2.2 min.", "Together these used 7.7 vCPU-hours."]}}